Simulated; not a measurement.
{"formula": "U4PuO10", "space_group": "R-3m", "property": "electric field gradients and quadrupole couplings", "method": {"name": "r²SCAN+U (U = 1 eV on uranium and 1 eV on Pu)", "program": "dft", "known_error": "In our tests on 74 crystals, none a known magnet or with a U, 83 quadrupole couplings lay typically 10% from the measured ones, but small ones can be far off, and in four salts with nearly degenerate d orbitals Fe's Mössbauer splittings were mostly 1.6 to 3 times too large."}, "notes": ["The gradients are for atoms at rest. Vzz is the tensor's principal value of largest size. A coupling is the size of eQVzz/h, for the isotope's tabulated quadrupole moment Q (Stone, IAEA, INDC(NDS)-0833, 2021). A site's number counts its element's sites in the structure's order.", "Spin–orbit coupling is left out, which can move the gradients at and beside U and Pu. In our tests it moved some heavy elements' by next to nothing, and Bi's in Bi₂Se₃ by over half.", "The gradients are those of the magnetic state, whose order, uneven filling of the orbitals or slight distortion can give a site a gradient or an asymmetry that the structure's symmetry forbids. Where it makes a site's atoms differ, the largest is given. An NQR line leaves out the hyperfine field of that order, which would split it.", "The remaining notes are on the crystal's structure and ground state.", "The ground state's moments on uranium and plutonium are the spins alone, without the orbital moments that spin–orbit coupling brings. The real moments on uranium and plutonium, and their order, may be quite different, or they may vanish.", "r²SCAN+U can choose the wrong magnetic order, or give one to a crystal that really has none."], "caution": "The crystal's structure or ground state is in some doubt; see the notes after the results.", "structure": {"cell": {"a": 3.896, "c": 46.576}, "sites": [["U", "6c", 0, 0, 0.2002], ["U", "6c", 0, 0, 0.3996], ["Pu", "3a", 0, 0, 0], ["O", "6c", 0, 0, 0.0511], ["O", "6c", 0, 0, 0.1502], ["O", "6c", 0, 0, 0.2498], ["O", "6c", 0, 0, 0.3511], ["O", "6c", 0, 0, 0.4497]], "relaxed_in": "r²SCAN+U (U = 1 eV on uranium and 1 eV on Pu)", "starting_structure": "a calculated one from the Alexandria database"}, "values": {"sites": {"U1": {"Vzz_1e21_V_per_m2": null}, "U2": {"Vzz_1e21_V_per_m2": null}, "Pu": {"Vzz_1e21_V_per_m2": null}, "O1": {"Vzz_1e21_V_per_m2": 0.51, "asymmetry": 0.21, "Vzz_axis": "at 62° to its shortest bond (to U)", "isotope": "17O", "quadrupole_coupling_size_MHz": 0.314, "highest_NQR_line_MHz": 0.093}, "O2": {"Vzz_1e21_V_per_m2": -0.33, "asymmetry": 0.73, "Vzz_axis": "at 81° to its shortest bond (to U)", "isotope": "17O", "quadrupole_coupling_size_MHz": 0.202, "highest_NQR_line_MHz": 0.056}, "O3": {"Vzz_1e21_V_per_m2": -0.34, "asymmetry": 0.45, "Vzz_axis": "at 51° to its shortest bond (to U)", "isotope": "17O", "quadrupole_coupling_size_MHz": 0.208, "highest_NQR_line_MHz": 0.06}, "O4": {"Vzz_1e21_V_per_m2": -0.88, "asymmetry": 0.76, "Vzz_axis": "at 22° to its shortest bond (to U)", "isotope": "17O", "quadrupole_coupling_size_MHz": 0.544, "highest_NQR_line_MHz": 0.15}, "O5": {"Vzz_1e21_V_per_m2": -0.46, "asymmetry": 0.17, "Vzz_axis": "at right angles to c", "isotope": "17O", "quadrupole_coupling_size_MHz": 0.285, "highest_NQR_line_MHz": 0.085}}}, "ground_state": {"method": "r²SCAN+U", "program": "dft", "energy_above_hull_meV_per_atom": 13, "magnetic_order": "ferromagnetic", "kind_of_order_is_decided_in_this_method": false}, "notes_on_the_results": {"notes": ["In 10²¹ V/m², Vzz comes out as +7.86 (asymmetry 0.73) at U1, +10.5 (asymmetry 0.40) at U2 and −15.4 (asymmetry 0.67) at Pu. That isn't given as a value, since the f shell may be partly filled, and this calculation can't be relied on for which of its orbitals are filled.", "By Löwdin's projections, O1's p orbital along the axis of Vzz holds 1.61 electrons, and the two across it 1.61 each on average; O4's p orbital along the axis of Vzz holds 1.62 electrons, and the two across it 1.61 each on average; O5's p orbital along the axis of Vzz holds 1.63 electrons, and the two across it 1.61 each on average. These counts move charge from anions to cations, so they compare only between sites with like neighbours, and to about 0.03 electron. In our tests an imbalance of under 0.2 electron followed the gradient poorly.", "The remaining notes are on the crystal's structure and ground state.", "The magnetic order is undecided, since the lowest states are too close to rank with confidence.", "An order of the f orbitals strains the crystal by up to 0.4% and shifts atoms by up to 0.04 Å, which is averaged out in the structure that is given.", "The electrons with a U may settle in several states, and this is the lowest that a search found in this cell.", "The crystal comes out as a metal with its U, which suits insulators: a U favours moments, and an order of charges or orbitals that would open a gap can be missed."]}, "run_times": {"this_property": ["r²SCAN+U single point with electric field gradients, 2 runs (15 atoms, spin-polarised): 5.2 min (1,024 k-points) and 8.1 min (507 k-points) on 16 vCPUs.", "r²SCAN+U single point (15 atoms, 768 k-points, spin-polarised): 12 min on 16 vCPUs (Intel Xeon).", "Together these used 6.6 vCPU-hours."]}}